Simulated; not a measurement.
{"formula": "C12H18N4O", "space_group": "P-1", "property": "relaxed structure and formation energy", "method": {"name": "r²SCAN+rVV10", "program": "dft", "known_error": "On molecular and organic crystals with hydrogen in our tests, none with a Hubbard U, it put 14 formation energies 0.1 eV per atom below their measured enthalpies, and made volumes 5% too small, on average. Its competing phases and elements may have used any of our builds. Put on one zero, their energies agreed within 0.13 meV per atom in nine of ten, but about one magnetic run in fifty ended in another state."}, "notes": ["The hull is built from a list of measured and predicted phases of these elements, in the same method. Most of those were relaxed by a learned potential and then loosely by DFT, which in a few left the potential's cell as it was.", "The formation energy leaves out zero-point energy, which matters with so much hydrogen.", "The cohesive energy is relative to free atoms, and not to free molecules.", "An organic compound can lie far above the hull and still keep, since its bonds change only over high barriers.", "The groups are judged by their atoms' distances, and leave out bonds to metals.", "A label such as C1 counts that element's sites, in the structure's order.", "The formation energy is relative to graphite, H₂ molecules, O₂ molecules and N₂ molecules.", "Our list of phases has no other structure of this formula, so none was compared.", "In a crystal of molecules, the gap in r²SCAN+rVV10 was typically 35 to 45% narrower than by G₀W₀ in our tests."], "values": {"formation_energy_eV_per_atom": -0.12, "energy_above_hull_meV_per_atom": 176, "cohesive_energy_eV_per_atom": 4.59, "band_gap_eV": 4.82, "gap_is_direct": false, "least_direct_gap_eV": 4.88, "density_g_per_cm3": 1.35, "volume_Å3_per_atom": 8.21, "magnetic_order": "none", "covalent_groups_of_non_metals_per_formula_unit": {"C12H18N4O": 1}, "dimensions_of_bonding": 0, "is_polar": false, "nearest_neighbours_Å": {"H–O": 0.99, "C–H": 1.08, "C–N": 1.33, "N–N": 1.36}, "neighbours": {"C1": "1 H at 1.09 Å, 2 N at 1.45 and 1.46 Å and 1 C at 1.53 Å", "C2": "2 H at 1.09 Å (107° apart), 1 O at 1.40 Å and 1 C at 1.53 Å (O–C–C 109°)", "C3, C4, C8 and C9": "1 N at 1.33 to 1.36 Å and 2 C at 1.38 to 1.49 Å", "C5, C6, C10 and C11": "3 H at 1.09 to 1.10 Å and 1 C at 1.48 to 1.49 Å", "C7 and C12": "1 H at 1.08 Å and 2 C at 1.38 to 1.41 Å (C–C–C 106°)", "H1, H3, H4, H5, H6, H7, H8, H9, H10, H11, H12, H13, H14, H15, H16, H17 and H18": "1 C at 1.08 to 1.10 Å", "H2": "1 O at 0.99 Å, facing 1 N at 1.72 Å (O–H···N 178°)", "O": "1 H at 0.99 Å and 1 C at 1.40 Å", "N1 and N3": "1 C at 1.33 Å and 1 N at 1.36 Å (C–N–N 105 to 106°)", "N2 and N4": "1 N at 1.36 Å and 2 C at 1.36 to 1.46 Å"}, "lowest_mixture_of_other_formulas": [{"formula": "NH3", "space_group": "P2_13", "share_of_atoms": 0.343, "formation_energy_eV_per_atom": -0.365, "structure_is_from": "the Materials Project"}, {"formula": "C", "share_of_atoms": 0.314}, {"formula": "NH3·H2O", "space_group": "Pbca", "share_of_atoms": 0.2, "formation_energy_eV_per_atom": -0.675}, {"formula": "CH4", "space_group": "I-43m", "share_of_atoms": 0.143, "formation_energy_eV_per_atom": -0.258, "structure_is_from": "the Materials Project"}], "energy_above_that_mixture_meV_per_atom": 176}, "structure": {"cell": {"a": 7.309, "b": 8.593, "c": 10.692, "alpha": 99.48, "beta": 104.81, "gamma": 112.24}, "sites": [["C", "2i", 0.0182, 0.1681, 0.3622], ["C", "2i", 0.0915, 0.3151, 0.4923], ["C", "2i", 0.1706, 0.6417, 0.8764], ["C", "2i", 0.1809, 0.9055, 0.8845], ["C", "2i", 0.1939, 0.4875, 0.9104], ["C", "2i", 0.2131, 0.0907, 0.9184], ["C", "2i", 0.2434, 0.8111, 0.9641], ["C", "2i", 0.3386, 0.954, 0.332], ["C", "2i", 0.3531, 0.2123, 0.311], ["C", "2i", 0.3723, 0.7938, 0.332], ["C", "2i", 0.3998, 0.3839, 0.2824], ["C", "2i", 0.4554, 0.1067, 0.3022], ["H", "2i", 0.0416, 0.657, 0.5041], ["H", "2i", 0.0437, 0.1814, 0.6195], ["H", "2i", 0.0663, 0.1002, 0.9133], ["H", "2i", 0.0982, 0.9514, 0.6291], ["H", "2i", 0.0704, 0.4144, 0.9472], ["H", "2i", 0.1837, 0.398, 0.8211], ["H", "2i", 0.2161, 0.4359, 0.4923], ["H", "2i", 0.2736, 0.158, 0.8488], ["H", "2i", 0.2619, 0.7048, 0.3691], ["H", "2i", 0.2751, 0.3727, 0.1941], ["H", "2i", 0.3267, 0.1609, 0.0206], ["H", "2i", 0.3325, 0.861, 0.0709], ["H", "2i", 0.3452, 0.5295, 0.9901], ["H", "2i", 0.345, 0.7212, 0.2295], ["H", "2i", 0.4148, 0.485, 0.3663], ["H", "2i", 0.405, 0.8621, 0.7246], ["H", "2i", 0.4516, 0.569, 0.7361], ["H", "2i", 0.4667, 0.1741, 0.6065], ["O", "2i", 0.169, 0.2627, 0.6038], ["N", "2i", 0.069, 0.6304, 0.75], ["N", "2i", 0.0768, 0.7923, 0.757], ["N", "2i", 0.175, 0.9653, 0.3586], ["N", "2i", 0.1858, 0.123, 0.3462]], "relaxed_in": "r²SCAN+rVV10", "before_relaxation": {"source": "a measured one from the Crystallography Open Database", "space_group": "P-1", "cell": {"a": 7.424, "b": 8.673, "c": 10.767, "alpha": 99.56, "beta": 103.32, "gamma": 111.72}, "sites": [["C", "2i", 0.0194, 0.167, 0.3602], ["C", "2i", 0.0839, 0.3111, 0.4869], ["C", "2i", 0.1663, 0.6441, 0.8744], ["C", "2i", 0.1772, 0.905, 0.8814], ["C", "2i", 0.1908, 0.4913, 0.9078], ["C", "2i", 0.2093, 0.0893, 0.9147], ["C", "2i", 0.2377, 0.8112, 0.9589], ["C", "2i", 0.3417, 0.9599, 0.3293], ["C", "2i", 0.3538, 0.215, 0.3108], ["C", "2i", 0.3806, 0.8029, 0.331], ["C", "2i", 0.4011, 0.3876, 0.2862], ["C", "2i", 0.456, 0.1122, 0.3018], ["H", "2i", 0.036, 0.667, 0.5084], ["H", "2i", 0.053, 0.19, 0.616], ["H", "2i", 0.08, 0.098, 0.909], ["H", "2i", 0.082, 0.941, 0.6321], ["H", "2i", 0.112, 0.444, 0.959], ["H", "2i", 0.161, 0.4, 0.831], ["H", "2i", 0.192, 0.42, 0.4851], ["H", "2i", 0.265, 0.151, 0.851], ["H", "2i", 0.281, 0.718, 0.354], ["H", "2i", 0.293, 0.382, 0.208], ["H", "2i", 0.308, 0.151, 0.005], ["H", "2i", 0.316, 0.854, 0.052], ["H", "2i", 0.327, 0.52, 0.959], ["H", "2i", 0.379, 0.747, 0.244], ["H", "2i", 0.408, 0.473, 0.36], ["H", "2i", 0.424, 0.863, 0.721], ["H", "2i", 0.47, 0.571, 0.733], ["H", "2i", 0.49, 0.172, 0.611], ["O", "2i", 0.1607, 0.2601, 0.5977], ["N", "2i", 0.0656, 0.6325, 0.751], ["N", "2i", 0.0745, 0.7942, 0.7575], ["N", "2i", 0.177, 0.9671, 0.3541], ["N", "2i", 0.1867, 0.1244, 0.3432]]}}, "measured": ["Measured at 133 K: a = 7.424 Å, b = 8.673 Å, c = 10.767 Å, α = 99.56°, β = 103.32° and γ = 111.72° (Mede et al., Dalton transactions, 2017; COD 7041754). The relaxed volume is 4.5% smaller. In the measured cell, the relaxed fractional coordinates put every atom but H within 0.09 Å of its measured place, and every H within 0.32 Å. A measured place of H is often rough, above all where it was found with X-rays, which hardly see H and put it too near the atom that it is bonded to."], "notes_on_the_results": {"notes": ["DFT reaches this structure both by itself and after a learned potential has taken the relaxation's first steps. No distortion of lower symmetry was looked for, except any that an order of spins or orbitals brings, so the crystal may be unstable against one.", "The strongest bonds, judged by their lengths, form separate C₁₂H₁₈ON₄ groups, and the shortest contact between those is H–N at 1.72 Å. Between atoms other than H it is O–N at 2.71 Å.", "No moments survive from a start with parallel spins.", "The band gap is indirect, from the zone-boundary point k = (0, 0, 0.5) to the zone-boundary point k = (0, 0.5, 0). The least direct gap lies at a point near k = (−0.13, 0.43, 0.03). Here k is in the reciprocal axes of the conventional cell."]}, "run_times": {"relaxation_and_ground_state": ["The learned potential PET-MAD, first guess at the structure, which DFT may not use (70 atoms): 44 s on 4 vCPUs (AMD EPYC).", "r²SCAN+rVV10 single point, 2 runs (70 atoms, 18 k-points, spin-polarised): 27 to 28 s each on 16 vCPUs (Intel Xeon).", "r²SCAN+rVV10 relaxation, 4 runs (70 atoms): from 20 s (12 k-points, 6 steps) to 65 s (18 k-points, 14 steps) on 16 vCPUs (Intel Xeon), summing to 2.5 min.", "r²SCAN+rVV10 single point with band energies, 3 runs (70 atoms, 18 k-points): from 19 s (bands at 15 k-points) to 81 s (bands at 95 k-points) on 16 vCPUs (Intel Xeon), summing to 2.4 min.", "Together these used 95 vCPU-minutes."]}}